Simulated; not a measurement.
{"step": "H2* + I* → HI* + H*", "face": "Mo(321)", "about": "Part of a network of reactions for the thermal atomic layer deposition of Mo on itself. The slab was cut from the crystal at rev-vdW-DF2's lattice (a = 3.149 Å), and is 8.2 Å thick, with its lowest 45% of atoms held. It has narrow (110) terraces, between close-packed steps. In rev-vdW-DF2's tests of this slab with Cl, CO and an adatom, a finer k-mesh than the energies' moved an energy of adsorption by up to 0.02 eV (0.9%), a wider cell (where the site was the same) by 0.010 eV (0.5%), and more held layers by 0.007 eV (0.4%), where the percentages are of those energies' mean size.", "method": "Plane-wave PAW DFT in our DFT code. rev-vdW-DF2 made the structures and vibrations, from starts that learned potentials proposed, and r²SCAN+rVV10, optB88-vdW and RPBE are single points on those structures. optB88-vdW is close kin to rev-vdW-DF2, so their agreement shows little, and RPBE has no dispersion, so it binds large fragments too weakly. A star marks what is adsorbed. Each fragment is alone in its cell on a clean face, where a film that grows is crowded and rough. Energies are electronic, with no zero-point energy unless they say so. The slab is Mo66, with its lowest 30 atoms held, in a cell of 1.11 nm² by 22.5 Å, with a dipole correction. Its k-mesh is 2×2 shifted for structures and 3×3 for energies, which are extrapolated from a Gaussian smearing of 0.2 eV. Each energy had a search for lower electronic states. rev-vdW-DF2's also tested for a magnet, and the other methods have spin only where it found one. Reactants and products are each at their lowest found, and apart, from runs that aren't among those timed here. For a metal complex that any cycle doses, a whole silane, H2, O2, O3 and N2O, that is only among the forms in which it lands from the gas.", "search": "The learned potential PET-MAD began 36 scans and 80 guesses with the bonds half made, and refined the lowest.", "known_errors": ["Against 9 binding energies of H, O and small molecules on Ru, Rh and Ir, derived from measurements, the mean absolute error was 0.33 eV (29% of the mean size) in rev-vdW-DF2, 0.49 (43%) in r²SCAN+rVV10, 0.33 (29%) in optB88-vdW and 0.29 (25%) in RPBE. In rev-vdW-DF2, all of them were too strong. RPBE's error is mostly that of NH₃ and two alkanes, which it binds too weakly or not at all. In rev-vdW-DF2, 7 differences between them of over 0.2 eV (0.61 on average) were 25% off, and 100% had the right sign. So rev-vdW-DF2 missed our pass mark (0.2 eV and 25%, with differences under 50% off and 85% right in sign). Trends between faces are barely tested. No measured case had a halogen, a precursor or a large ligand, or was on Mo or a compound.", "A random 162 steps were searched again on PET-MAD alone, about three times as hard and from another seed. In rev-vdW-DF2 its top was over 0.1 eV lower (about 14% of a typical barrier) in 24, and that much higher in 11. Only 10 of the lower ones were converged saddles that lead to the products, and those were at most 0.5 eV lower.", "As a test of the program alone, VASP made r²SCAN+rVV10 single points on the same structures for 1099 steps of smaller fragments without spin. Its barriers differed from our DFT code's by a mean 0.004 eV (0.6% of their mean size), and by at most 0.03."], "outcome": "Its barrier is unknown, which doesn't show that the step is slow. The search with the potential found no path from these reactants to these products.", "reaction_energy_eV": {"rev-vdW-DF2": 1.38, "r²SCAN+rVV10": 1.52, "optB88-vdW": 1.37, "RPBE": 1.36, "range": "0.16 eV, 11% of their mean size (0.15 eV without RPBE)", "signs": "agree"}, "run_times": ["a search for a fragment's poses with the learned potential PET-MAD (68 atoms): 191 s on 16 vCPUs (AMD EPYC).", "a search for a step's saddles with the learned potential PET-MAD (69 atoms): 525 s on 16 vCPUs (AMD EPYC)."]}